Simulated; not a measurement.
{"formula": "LiNpSeS", "space_group": "R3m", "property": "orbital make-up of the electronic states", "method": {"name": "r²SCAN, with Löwdin's projections of the states", "program": "our DFT code", "known_error": "In our tests on 61 crystals, our DFT code and VASP agreed within 0.05 eV on a centre and 1 point on a share nine times in ten, but another choice of orbitals often changes a share by 10 to 60% of itself, and typically moves a centre by 0.1 eV, or by 0.3 for an early metal's d and 0.7 for a metal's p."}, "notes": ["Our DFT code projects the states on free atoms' orbitals, made orthogonal by Löwdin's method, and our own script averages over energy, so counts and shares are approximate.", "A shell's centre is the mean energy of the middle 80% of its filled states, over all its element's atoms, and its marks are the means around their 10% and 90% points. Its count includes its share of the bonds, so a formally empty shell has one too.", "Energies are from the valence-band top, and states are counted down to −12 eV, or −17 for Np 6d, Se 4p and S 3p. A shell may have gaps between its marks, so its centre is a mean and needn't be a level. Weight in a distant band can pull a mark far out, and the centre too.", "In reality the 5f states of Np are much changed by spin–orbit coupling and by correlation, which are left out, so their figures are only a rough guide.", "The shares of the highest filled and the lowest empty state are means over any states that are degenerate with them. Those within 0.3 eV can differ, since a flatter band nearby can outweigh that state.", "The rest of the states lies in shells that aren't named, such as most elements' outer s, or in no orbital, as between the atoms. Most metals' empty p shells aren't projected on, so their neighbours' counts and shares take in part of that weight.", "The d shell of Np is wide enough to take in part of the neighbours' states, so its weight in the filled states can be too high.", "These states are calculated without spin–orbit coupling, which would split Se 4p.", "The remaining notes are on the crystal's structure and ground state.", "A partly filled 5f shell has several states in r²SCAN, and a calculation can end in one that is up to 0.1 eV per atom above the lowest, with another gap and another ranking of the magnetic orders.", "The ground state's moments on neptunium are the spins alone, without the orbital moments that spin–orbit coupling brings. The real moments on neptunium, and their order, may be quite different, or they may vanish.", "r²SCAN puts the filled 5f levels of neptunium too high and the empty ones too low, so the real gap may be much wider than r²SCAN's.", "r²SCAN can choose the wrong magnetic order, or give one to a crystal that really has none."], "caution": "The crystal's structure or ground state is in some doubt; see the notes after the results.", "values": {"filled_shells": {"Np 6d": {"electrons_per_atom": 2.0, "centre_eV": null, "lower_mark_eV": null, "upper_mark_eV": -2.2}, "Np 5f": {"electrons_per_atom": 4.2, "centre_eV": -0.77, "lower_mark_eV": -2.1, "upper_mark_eV": -0.3}, "Se 4p": {"electrons_per_atom": 4.7, "centre_eV": -3.07, "lower_mark_eV": -4.4, "upper_mark_eV": -2.2}, "S 3p": {"electrons_per_atom": 4.7, "centre_eV": -3.51, "lower_mark_eV": -4.6, "upper_mark_eV": -2.3}}, "shares_within_0.3_eV_of_the_valence_band_top_percent": {"Np 5f": 79, "Se 4p": 10, "S 3p": 7, "Np 6d": 3, "the rest": 1}, "shares_within_0.3_eV_of_the_conduction_band_bottom_percent": {"Np 6d": 67, "Np 5f": 14, "S 3p": 8, "Se 4p": 3, "the rest": 7}, "shares_of_the_highest_filled_state_percent": {"Np 5f": 75, "Se 4p": 14, "S 3p": 11, "the rest": 1}, "shares_of_the_lowest_empty_state_percent": {"Np 6d": 80, "S 3p": 7, "Se 4p": 3, "Np 5f": 2, "the rest": 7}, "other_spins_edge_below_the_valence_band_top_eV": 1.91, "other_spins_edge_above_the_conduction_band_bottom_eV": 0.61, "top_and_bottom_have_opposite_spins": false}, "structure": {"cell": {"a": 4.111, "c": 19.055}, "sites": [["Li", "3a", 0, 0, 0], ["Np", "3a", 0, 0, 0.497], ["Se", "3a", 0, 0, 0.2554], ["S", "3a", 0, 0, 0.7516]], "relaxed_in": "r²SCAN", "starting_structure": "a calculated one from the Alexandria database"}, "ground_state": {"method": "r²SCAN", "program": "our DFT code", "energy_above_hull_meV_per_atom": 32, "magnetic_order": "ferromagnetic"}, "notes_on_the_results": {"notes": ["Part of Np 6d lies far down, among the s bands, which pull its lower mark down to −13.1 eV, and can pull its centre too, which comes out at −4.74 eV, so neither is given as a value.", "The remaining notes are on the crystal's structure and ground state.", "A distortion to a lower symmetry strains the crystal by up to 0.3% and shifts atoms by up to 0.01 Å, which is averaged out in the structure that is given."]}, "run_times": {"this_property": ["Our DFT code, r²SCAN single point with density of states, 2 runs (4 atoms, 2,304-point k-mesh for the density of states, spin-polarised): 1.8 min (320 k-points) and 2.8 min (1,008 k-points) on 16 vCPUs (Intel Xeon)."]}}